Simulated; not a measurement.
{"step": "Al–H + H on an anion → bare Al + H₂, in a cell of charge +1", "site": "a dangling bond on Al, backed by three N", "place": "0.7 Å into the Al₀.₂₅Ga₀.₇₅N from interface 1, the metal face, (0001), of Al₀.₂₅Ga₀.₇₅N under Si₃N₄", "stack": "Si₃N₄ on the polar faces of Al₀.₂₅Ga₀.₇₅N", "series": ["the step X–H + H on an anion → bare X + H₂, in a cell of charge +1 (X is the site's own atom), at the dangling bonds in a stack of Si₃N₄ on the polar faces of Al₀.₂₅Ga₀.₇₅N", "X–H + H on an anion → bare X + H₂, in a cell of charge +1 (X is the site's own atom), at the dangling bond that H159 leaves in a stack of Si₃N₄ on the polar faces of Al₀.₂₅Ga₀.₇₅N, and in stacks of the same bonding, by the channel's share of Al"], "model": "The clean cell has 292 atoms and is 11.5 × 11.5 Å in the plane. It repeats 12 Å of Al₀.₂₅Ga₀.₇₅N and 11 Å of amorphous Si₃N₄, with no vacuum. In the plane the Al₀.₂₅Ga₀.₇₅N has r²SCAN's lattice constant of GaN (a = 3.184 Å). About a quarter of each plane's cations are Al, at random, but its band edges are an ordered alloy's. The film is one small network of about 3.0 g/cm³, which stands in for the glass. 10% of its atoms are H, which its band edges and permittivity leave out. Interface 1 has ten Ga–N and three Al–N bonds to the film. Interface 2 has seven N–Si bonds to the film, with three threefold N atoms left unbonded to it. Both faces' bonding was chosen by counting electrons, to fill every bond and to offset the crystal's polarisation. In r²SCAN the highest filled level, which lies mostly on N in the film, is 0.5 eV over the channel's valence edge. The cell has one twofold N atom, five fourfold N atoms and one fivefold Si atom. The cell has the bonds of a model of Si₃N₄ on the polar faces of GaN. That is one of 48 networks that were annealed by switching bonds under a model of springs, with 21 H atoms on chosen sorts of site. The learned potential PET-MAD relaxed the lowest, and r²SCAN chose among eight for a low energy, a clean gap, a small field in the channel and a usual density. The cell was aged until 47 anneals and pushes with PET-MAD proposed nothing that r²SCAN put 0.01 eV lower. r²SCAN then relaxed its atoms and its period. A real interface has many local structures, and this is only one.", "method": "Plane-wave PAW DFT in our DFT code, with waves that fade out about a cutoff of 510 eV and end at 561, the one k-point (¼, ¼, ¼) and 0.01 eV of Gaussian smearing. A model of springs sketched routes for this step, with its possible partners and the sides from which they meet. A learned potential followed those, and proposed 4 routes. The meta-GGA r²SCAN took a single point at each one's top, and relaxed the ends of the lowest 1, with all atoms free in a fixed lattice. It ran a climbing-image nudged elastic band of five inner images on 1 of them. The screened hybrid HSE06 then relaxed that route's ends and band again. The values in the double range-separated hybrid HISS are single points on HSE06's structures. A charge's periodic images are removed by this study's own solution of Komsa and Pasquarello's model for layered dielectrics. A band edge is the bulk's in the same functional, lined up by the potential in its layer. Every functional's start, top and end were solved with a search for lower electronic states. This is one step at one site of one model, and another mechanism can be lower. The energies have no vibrations, tunnelling or temperature.", "known_errors": "Against 10 measured activation energies of H₂'s reaction with dangling bonds and of the H's loss, with zero-point terms, HSE06 was 0.35 eV off on average (16% of their size). That missed our marks, but beat predicting no change between like cases. The others' mean misses were: HISS 0.36 eV (17%), r²SCAN 0.39 eV (18%). At the Si and Ge of a channel, its barriers counted from H₂ in the gas were on average 0.33 eV too low (21%), and its energies to free an H atom 0.48 eV too high (18%). Some of the measured barriers count from H₂ dissolved in the oxide, which could move that first error by 0.1 eV (6%) either way. Those are all in Si, SiGe, SiC or SiO₂, and no other material's, passivant's or step's energy was checked. This stack's HSE06 barrier for holes from Al₀.₂₅Ga₀.₇₅N into amorphous Si₃N₄, at its (0001) face, is 0.83 eV (19% of the latter layer's calculated gap) under one laboratory's measurement. This stack's HSE06 barrier for electrons from Al₀.₂₅Ga₀.₇₅N into amorphous Si₃N₄, at its (0001) face, is 0.70 eV (94%) over one laboratory's measurement. At the nitride's K centre (a dangling bond on Si with three N behind it), HSE06 had the neutral's spin on that Si, as measured, at 6 of 6 sites, and the measured negative U at 2 of 6 sites (with no value at 1). The mean of its two levels was 1.22 eV too low (27% of the gap). This is no independent check. In 162 cases drawn at random, a wider search from another seed found a top over 0.1 eV lower in r²SCAN for 11, by up to 1.05 eV (65% of its barrier). In 124 cases, VASP's r²SCAN barrier on the same structures differed by 0.01 eV on average (0.9%). A site alone was relaxed once from the clean stack's structure, with no search for lower forms. ", "conventions": "The reaction energy is the end's less the start's. Each is this route's own local minimum, with the reactants or the products side by side, and their lowest form can lie well under it. Atoms keep their numbers in the clean stack, but for added ones and the site's own H, which follow those, and z runs across the layers. Each near atom is given in one periodic image, so a bond may cross the cell's edge. An IAO charge is an atom's charge in our DFT code's intrinsic atomic orbitals. This thin cell's gap is wider than the bulk's, so it can hold a carrier on atoms that it would leave in a thick layer.", "bonds_in_HSE06": {"broken": ["Al136–H293", "N291–H294"], "formed": ["H293–H294"]}, "barrier_eV": {"HSE06": 1.09, "HISS": 1.15, "r²SCAN": 1.09}, "reverse_barrier_eV": {"HSE06": 0.19, "HISS": 0.19, "r²SCAN": 0.2}, "reaction_energy_eV": {"HSE06": 0.9, "HISS": 0.96, "r²SCAN": 0.89}, "eV over the neutral dangling bond alone, H₂ in the gas and a hole at the valence edge of Al₀.₂₅Ga₀.₇₅N": {"start": {"HSE06": -3.87, "HISS": -4.5, "r²SCAN": -3.24}, "top": {"HSE06": -2.78, "HISS": -3.35, "r²SCAN": -2.16}, "end": {"HSE06": -2.97, "HISS": -3.54, "r²SCAN": -2.36}}, "agreement_of_the_functionals": {"spread_of_the_barrier": "0.06 eV, or 6% of HSE06's barrier", "all_give_the_reaction_energy_one_sign": true}, "paths": {"HSE06": {"distance_along_it_angstrom": [0.0, 0.61, 1.23, 1.81, 2.49, 3.07, 3.92], "uncorrected_energy_eV": [0.0, 0.48, 0.99, 0.91, 0.98, 1.1, 0.91], "lengths_angstrom": {"Al136–H293": [1.62, 1.68, 1.92, 2.02, 1.98, 1.98, 2.15], "N291–H294": [1.02, 1.15, 1.79, 2.21, 2.45, 2.72, 2.84], "H293–H294": [1.72, 1.22, 0.8, 0.76, 0.76, 0.75, 0.76]}}, "r²SCAN": {"distance_along_it_angstrom": [0.0, 0.56, 1.2, 1.7, 2.31, 2.94, 3.78], "uncorrected_energy_eV": [0.0, 0.35, 0.95, 0.9, 0.95, 1.09, 0.89], "lengths_angstrom": {"Al136–H293": [1.62, 1.66, 1.89, 1.98, 1.98, 1.98, 2.16], "N291–H294": [1.02, 1.11, 1.76, 2.14, 2.42, 2.72, 2.82], "H293–H294": [1.72, 1.29, 0.81, 0.77, 0.76, 0.75, 0.76]}}}, "hydrogen's_vibrations_in_r²SCAN": {"moving_atoms_with_all_others_held": ["H293", "H294"], "harmonic_modes_per_cm": {"start": [678, 762, 984, 1016, 1830, 3245], "top": ["533i", 251, 342, 761, 1002, 4255], "end": [362, 410, 618, 713, 935, 4018]}, "zero_point_energy_to_add_eV": {"barrier": {"H": -0.118, "D": -0.084}, "reverse_barrier": {"H": -0.028, "D": -0.02}, "reaction_energy": {"H": -0.09, "D": -0.064}}}, "rates": {"about": "Estimates as (kT/h) exp(−barrier/kT), with any zero-point term above, and with no entropy or tunnelling. They are for atoms that already lie as at that end, so the supply of a reactant isn't in them. A barrier under 0.15 eV has none, nor has a path with no top between its ends, or an end that is held or that lies over a dip. The isotope ratio is from the harmonic partition functions of the modes above. An error of 0.1 eV is a factor of 18 at 125 °C, and of 6 at 400 °C.", "forward at 125 °C": {"log10_per_second": {"HSE06": 0.6, "HISS": -0.1, "r²SCAN": 0.6}, "spread_in_decades": 0.7, "rate_over_that_with_D_for_every_moving_H": 2.1}, "forward at 400 °C": {"log10_per_second": {"HSE06": 5.9, "HISS": 5.4, "r²SCAN": 5.9}, "spread_in_decades": 0.5, "rate_over_that_with_D_for_every_moving_H": 1.5}, "reverse at 125 °C": {"log10_per_second": {"HSE06": 10.9, "HISS": 10.9, "r²SCAN": 10.7}, "spread_in_decades": 0.2, "rate_over_that_with_D_for_every_moving_H": 1.4}, "reverse at 400 °C": {"log10_per_second": {"HSE06": 11.9, "HISS": 11.9, "r²SCAN": 11.9}, "spread_in_decades": 0.0, "rate_over_that_with_D_for_every_moving_H": 1.4}}, "electrons_in_HSE06": {"gap of Al₀.₂₅Ga₀.₇₅N, eV": 3.72, "start": {"iao_charges": {"H293": -0.3, "H294": 0.31, "Al136": 0.94, "N291": -0.93}}, "top": {"iao_charges": {"H293": 0.06, "H294": 0.07, "Al136": 1.09, "N291": -1.13}}, "end": {"iao_charges": {"H293": 0.08, "H294": 0.02, "Al136": 1.1, "N291": -1.12}}}, "ends_in_HSE06": {"start": [{"atom": "H293", "bonds_angstrom": {"Al136": 1.619}}, {"atom": "H294", "bonds_angstrom": {"N291": 1.021}}, {"atom": "Al136", "bonds_angstrom": {"H293": 1.619, "N129": 1.895, "N121": 1.903, "N122": 1.906}, "bond_angles_degrees": [102.7, 103.8, 110.9, 111.0, 113.0, 114.8]}, {"atom": "N291", "bonds_angstrom": {"H294": 1.021, "Si229": 1.764, "Si203": 1.806, "Si194": 1.949}, "bond_angles_degrees": [86.1, 110.0, 110.3, 111.5, 111.8, 124.1]}], "end": [{"atom": "H293", "bonds_angstrom": {"H294": 0.765}}, {"atom": "H294", "bonds_angstrom": {"H293": 0.765}}, {"atom": "Al136", "bonds_angstrom": {"N121": 1.847, "N129": 1.848, "N122": 1.85}, "bond_angles_degrees": [117.4, 119.7, 121.1]}, {"atom": "N291", "bonds_angstrom": {"Si229": 1.714, "Si203": 1.744, "Si194": 1.812}, "bond_angles_degrees": [87.6, 110.8, 124.3]}]}, "near_atoms_in_HSE06_angstrom": {"start": {"H294": [1.5, 0.01, 1.31], "H293": [0.31, 0.28, 0.09], "Al136": [0.35, 0.46, -1.52], "H186": [0.36, 1.5, 1.12], "N129": [-1.42, 0.04, -2.06], "N291": [1.55, -0.46, 2.22], "N121": [1.67, -0.81, -2.04], "H156": [-1.75, -1.75, 1.22], "N155": [-2.48, -1.25, 0.68], "N185": [0.54, 2.14, 1.9], "N280": [-1.41, 0.59, 2.64], "N266": [-2.54, 1.69, 0.26], "Si231": [-2.66, 0.47, 1.43], "Si194": [-0.2, -0.46, 3.08], "N122": [0.81, 2.25, -1.99], "Si229": [1.31, -2.19, 2.01], "N242": [-0.36, -2.07, 2.45], "N240": [1.99, -2.91, 0.7], "H160": [3.62, -0.15, 0.16], "Si193": [2.16, 2.67, 2.01], "Si203": [3.09, -0.08, 3.07], "Ga114": [-1.4, -0.02, -4.02], "Al106": [1.7, -0.81, -3.97], "N281": [3.33, 1.48, 2.6], "N91": [0.4, 0.45, -4.59], "N285": [1.75, -2.61, 3.65], "N181": [2.56, 0.1, 4.67], "H182": [2.14, -0.68, 5.16]}, "top, those over 0.1 Å from the start": {"H294": [0.0, 0.0, 0.0], "H293": [0.36, 0.66, 0.05], "Al136": [0.36, 0.47, -1.93], "H186": [0.63, 1.21, 1.52], "Si203": [3.0, -0.06, 3.02], "H182": [2.05, -0.64, 5.09]}, "end, those over 0.1 Å from the start": {"H294": [-0.2, 0.19, 0.04], "H293": [0.51, -0.02, 0.2], "Al136": [0.36, 0.47, -1.89], "H186": [0.48, 1.38, 1.28], "Si203": [3.01, -0.06, 3.01], "H182": [2.05, -0.64, 5.09]}}, "run_times": ["r²SCAN relaxation in our DFT code (292 atoms): 58 s on 16 vCPUs (AMD EPYC).", "r²SCAN single point with a search for lower states in our DFT code, 5 runs (291 to 293 atoms): 125 to 217 s each on 16 vCPUs (AMD EPYC, Intel Xeon).", "sketches of the reaction's routes from a model of springs: 4 s on 2 vCPUs (AMD EPYC).", "searches for saddles and their ends with a learned potential, and not DFT (293 atoms): 37 s on one shared H100.", "r²SCAN single point in our DFT code, 4 runs (293 atoms): 38 to 86 s each on 16 vCPUs (AMD EPYC, Intel Xeon).", "r²SCAN relaxation of a reaction's end in our DFT code, 3 runs (291 to 293 atoms): 93 to 154 s each on 16 vCPUs (AMD EPYC, Intel Xeon).", "r²SCAN elastic band in our DFT code (293 atoms): 633 s on 16 vCPUs (AMD EPYC).", "HSE06 relaxation in our DFT code (292 atoms): 342 s on 16 vCPUs (AMD EPYC).", "HSE06 single point with a search for lower states in our DFT code, 5 runs (291 to 293 atoms): 33 to 37 s each on one H200.", "HSE06 relaxation of a reaction's end in our DFT code, 3 runs (291 to 293 atoms): 14 to 30 s each on one H200.", "HSE06 elastic band in our DFT code (293 atoms): 89 s on one H200.", "HISS single point with a search for lower states in our DFT code, 5 runs (291 to 293 atoms): 47 to 59 s each on one H200.", "r²SCAN displacements of hydrogen in our DFT code, 3 runs (293 atoms): 303 to 449 s each on 16 vCPUs (AMD EPYC, Intel Xeon)."]}